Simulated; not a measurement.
{"formula": "La6Rh3Au", "space_group": "P2_1/m", "property": "Mössbauer parameters", "of": {"nucleus": "197Au"}, "method": {"name": "r²SCAN", "program": "dft", "known_error": "Those of linear gold(I) were 11 to 38% too small, and those of square-planar gold(III) up to 1.9 mm/s off, most of all where the measured one is near zero."}, "notes": ["Spin–orbit coupling is left out, which can move the gradients at and beside Au. In our tests it moved some heavy elements' by next to nothing, and Bi's in Bi₂Se₃ by over half.", "The line was fitted to shifts from −1.47 to +2.45 mm/s, so one outside that range may be further off."], "structure": {"cell": {"a": 12.057, "b": 4.201, "c": 12.535, "beta": 110.71}, "sites": [["La", "2e", 0.0473, 0.25, 0.3818], ["La", "2e", 0.2423, 0.25, 0.7813], ["La", "2e", 0.4037, 0.25, 0.5659], ["La", "2e", 0.4417, 0.25, 0.1049], ["La", "2e", 0.741, 0.25, 0.7354], ["La", "2e", 0.9055, 0.25, 0.0546], ["Rh", "2e", 0.0002, 0.25, 0.7898], ["Rh", "2e", 0.4203, 0.25, 0.3396], ["Rh", "2e", 0.6676, 0.25, 0.0512], ["Au", "2e", 0.8027, 0.25, 0.4318]], "relaxed_in": "r²SCAN", "starting_structure": "a calculated one from the Alexandria database"}, "values": {"sites": {"Au": {"isomer_shift_mm_per_s": null, "quadrupole_splitting_mm_per_s": -1.25, "Vzz_1e21_V_per_m2": -11.2, "asymmetry": 0.53, "Vzz_axis": "at 72° to its shortest bond (to La)"}}}, "ground_state": {"method": "r²SCAN", "program": "dft", "energy_above_hull_meV_per_atom": 10, "magnetic_order": "none"}, "notes_on_the_results": {"notes": ["The parameters are for atoms at rest. Velocities are for the γ ray of 77.3 keV. The splitting has the sign of eQVzz, for the ground level's tabulated quadrupole moment Q of +547 mb (Stone, IAEA, INDC(NDS)-0833, 2021).", "At Au the isomer shift comes out as +7.71 mm/s.", "By Löwdin's projections in the DFT code, Au's d orbitals hold 9.61 electrons, and dxy + dx²−y² − (dxz + dyz)/2 − dz² is 0.00, with z along the axis of Vzz. These counts move charge from anions to cations, so they compare only between sites with like neighbours, and to about 0.03 electron. A positive imbalance makes Vzz more positive, but uneven p orbitals, which aren't counted, often outweigh it.", "The isomer shift is against a source in Pt, from the density at the nucleus by a straight line that is fitted to the measured shifts of 12 sites. It misses those by nearly a fifth of their range, so the shift isn't given as a value."]}, "run_times": {"this_property": ["r²SCAN single point with electric field gradients (20 atoms, 320 k-points): 2.2 min on 16 vCPUs (Intel Xeon).", "r²SCAN single point with electric field gradients on a coarser k-mesh as a check (20 atoms, 144 k-points): 4.5 min on 4 vCPUs (Intel Xeon).", "r²SCAN single point (20 atoms, 144 k-points): 53 s on 16 vCPUs (AMD EPYC).", "Together these used 68 vCPU-minutes."]}}